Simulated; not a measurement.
{"material": "ScRh on Ge(001)", "family": "metallic compounds on silicon and germanium", "design": {"semiconductor": "Ge", "face": "(001)", "contact": "ScRh"}, "name": "ScRh on Ge(001)", "semiconductor": "Ge", "semiconductor_face": "(001)", "contact": "ScRh", "contact_structure": "relaxed from COD 2310892", "contact_space_group": "Pm-3m", "spin": "none, so any magnetic order is left out", "terminating_element": null, "segregated_element": null, "method": "Periodic cells of alternating semiconductor and contact, each with two interfaces and its own orientation of the contact, which takes the strain. The learned potential PET-MAD chose each cell's endings and arrangement. Our DFT code then relaxed all but the semiconductor's middle in r²SCAN (PAW, 480 eV). A barrier joins r²SCAN's Fermi level to the bulk's HSE06 band edges through the electrostatic potential in that middle, with spin–orbit coupling in the valence edge. It and the interface energy are means of the cell's two interfaces. The interface energy is against the bulk semiconductor and the strained contact, whose strain energy is the learned potential's, at the chemical potentials given, which are in the middle of any range that is left free, and against the pure element for any added atoms. That with no reservoir has each cell at the potentials that favour it least, of those that the two crystals allow. A relaxation has settled once its forces are under 0.12 eV/Å and the next step promises under 0.03 eV, or once they are under 0.35 eV/Å and two steps have gained under 0.03 eV.", "check_against_measurements": {"summary": "This method failed its comparison with measurements on such contacts. Against published barriers of 12 compound contacts on Si and Ge, half of them sputtered nitrides and most with one reading, it was 0.30 eV off (root mean square). The difference between two contacts was 0.36 eV off, which is worse than the 0.26 eV of predicting none, and had the right sign in only 7 of 18 pairs that differ by 0.2 eV or more. Three of the nitrides, including the worst miss, had an amorphous layer at the interface, which the calculation lacks, but it fails without them too. SiGe and interface energies are unchecked. So these values are this method's, and aren't known to be a real contact's.", "properties": {}}, "known_limit": "In the comparison with measurements, six of the seven contacts on Ge whose electron barriers were calculated under 0.35 eV measure 0.49 to 0.60 eV. So a low calculated electron barrier on Ge, or a high one for holes, is probably not a real contact's.", "notes": ["every interface is clean and at 0 K; the search lets the outer 3 to 4 Å of each crystal mix, which for a reactive metal can take up most or all of the contact, as that may be only 11 Å thick", "the search is short and can miss the lowest arrangement, and the barriers have no image lowering or band bending", "the k-mesh is shifted to leave out the zone's centre, so states at a band's very edge aren't sampled; a negative barrier means that the Fermi level lies in the band, and its size is rough", "VASP supplied the band edges' small steps from the k-mesh to the true extrema, and the spin–orbit shift"], "caution": "Some of these results are doubtful; see the notes after them.", "electron_barrier_eV": 0.31, "hole_barrier_eV": 0.34, "hse06_band_gap_eV": 0.65, "interface_energy_J_per_m2": 0.68, "interface_energy_with_no_reservoir_J_per_m2": 1.11, "values_are": "means over the cells", "cells_without_a_result": 0, "barrier_standard_error_eV": 0.14, "barrier_standard_error_is": "from the 0.14 eV by which such a contact's cells usually scatter", "chemical_potentials_against_the_elements_eV": {"Ge": 0.0, "Sc": -1.09, "Rh": -1.09}, "cells": [{"contact_face": "(100)", "contact_strains_percent": [-1.2, -1.2], "area_angstrom2": 80.5, "formula": "Ge74Rh29Sc33", "electron_barrier_eV": 0.31, "hole_barrier_eV": 0.34, "interface_energy_J_per_m2": 0.68, "rough_electron_barriers_at_the_semiconductors_upper_and_lower_faces_from_the_field_in_its_middle_eV": [0.18, 0.43], "depth_of_the_deepest_atom_whose_bonding_differs_from_the_bulks_angstrom": 4.4, "k_mesh": [4, 4, 1], "largest_force_eV_per_angstrom": 0.081, "relaxation_settled": true, "thickest_mixed_layer_angstrom": 2.7, "contact_atoms": 62, "contact_atoms_over_3.6_angstrom_from_the_semiconductors": 30, "structure_from_the_learned_potential": {"lattice_angstrom": [[4.013, 8.027, 0.0], [-8.027, 4.013, 0.0], [-5.199, -1.059, 33.598]], "species": ["Sc", "Sc", "Sc", "Sc", "Sc", "Sc", "Sc", "Sc", "Rh", "Rh", "Rh", "Rh", "Rh", "Rh", "Rh", "Rh", "Ge", "Ge", "Sc", "Sc", "Sc", "Sc", "Sc", "Sc", "Ge", "Ge", "Sc", "Ge", "Ge", "Ge", "Ge", "Ge", "Ge", "Ge", "Ge", "Ge", "Ge", "Ge", "Ge", "Ge", "Ge", "Ge", "Ge", "Ge", "Ge", "Ge", "Ge", "Ge", "Ge", "Ge", "Ge", "Ge", "Ge", "Ge", "Ge", "Ge", "Ge", "Ge", "Ge", "Ge", "Ge", "Ge", "Ge", "Ge", "Ge", "Ge", "Ge", "Ge", "Ge", "Ge", "Ge", "Ge", "Ge", "Ge", "Ge", "Ge", "Ge", "Ge", "Ge", "Ge", "Ge", "Ge", "Ge", "Ge", "Ge", "Ge", "Ge", "Ge", "Ge", "Ge", "Ge", "Sc", "Ge", "Sc", "Ge", "Ge", "Ge", "Ge", "Ge", "Rh", "Rh", "Rh", "Rh", "Rh", "Sc", "Sc", "Sc", "Sc", "Sc", "Sc", "Sc", "Sc", "Rh", "Rh", "Rh", "Rh", "Rh", "Rh", "Rh", "Rh", "Sc", "Sc", "Sc", "Sc", "Sc", "Sc", "Sc", "Sc", "Rh", "Rh", "Rh", "Rh", "Rh", "Rh", "Rh", "Rh"], "cartesian_positions_angstrom": [[0.935, 2.45, -14.5], [-3.076, 4.469, -14.499], [-2.088, 1.405, -14.42], [-6.108, 3.397, -14.435], [-0.066, 5.486, -14.374], [2.961, 6.438, -14.366], [-1.082, 8.44, -14.341], [-4.019, 7.512, -14.354], [-1.089, 3.49, -12.876], [-5.066, 5.54, -12.905], [-4.053, 2.394, -12.793], [1.958, 4.436, -12.782], [-0.117, 0.424, -12.766], [0.973, 7.42, -12.716], [-2.051, 6.438, -12.591], [-3.044, 9.456, -12.522], [-3.179, 4.419, -11.567], [0.868, 2.368, -11.54], [-5.944, 3.742, -11.232], [-1.975, 1.805, -11.018], [-0.891, 8.324, -11.088], [2.844, 6.578, -10.986], [0.099, 5.006, -10.946], [-4.429, 7.328, -10.888], [-2.098, 6.087, -9.83], [-2.878, 9.774, -9.784], [0.325, 2.038, -8.848], [2.033, 8.081, -8.74], [-1.955, 3.795, -8.763], [2.02, 4.394, -8.744], [-6.028, 3.91, -8.534], [-2.109, 8.007, -8.31], [0.013, 4.142, -7.15], [-3.947, 3.935, -7.202], [3.943, 7.952, -7.077], [0.1, 8.099, -7.171], [-4.206, 8.014, -7.067], [0.02, 10.045, -5.679], [-4.037, 5.952, -5.714], [-4.027, 9.996, -5.635], [0.014, 2.034, -5.695], [0.004, 6.108, -5.692], [2.007, 6.02, -4.257], [-2.007, 2.007, -4.257], [-2.007, 6.02, -4.257], [-2.007, 10.033, -4.257], [-6.02, 6.02, -4.257], [2.007, 8.027, -2.838], [-2.007, 4.013, -2.838], [-2.007, 8.027, -2.838], [-6.02, 4.013, -2.838], [-6.02, 8.027, -2.838], [-4.013, 8.027, -1.419], [0.0, 0.0, -1.419], [0.0, 4.013, -1.419], [0.0, 8.027, -1.419], [-4.013, 4.013, -1.419], [-4.013, 10.033, 0.0], [0.0, 2.007, 0.0], [0.0, 6.02, 0.0], [0.0, 10.033, 0.0], [-4.013, 6.02, 0.0], [-2.007, 6.02, 1.419], [-2.007, 10.033, 1.419], [-6.02, 6.02, 1.419], [2.007, 6.02, 1.419], [-2.007, 2.007, 1.419], [-2.007, 8.027, 2.838], [-6.02, 4.013, 2.838], [-6.02, 8.027, 2.838], [2.007, 8.027, 2.838], [-2.007, 4.013, 2.838], [0.0, 4.013, 4.257], [0.0, 8.027, 4.257], [-4.013, 4.013, 4.257], [-4.013, 8.027, 4.257], [0.0, 0.0, 4.257], [-0.077, 5.998, 5.677], [0.052, 10.056, 5.716], [-4.042, 5.99, 5.727], [-3.973, 10.042, 5.664], [-0.003, 2.025, 5.669], [1.998, 6.039, 6.984], [-6.084, 5.981, 7.128], [-1.994, 10.096, 7.119], [-1.929, 2.189, 7.191], [-2.045, 5.816, 7.228], [1.956, 8.094, 8.395], [-2.05, 7.961, 8.434], [-5.957, 8.063, 8.477], [-6.078, 4.071, 8.76], [0.142, 6.178, 9.152], [-1.871, 3.921, 9.17], [-0.082, 9.867, 9.286], [-4.264, 11.457, 9.908], [-3.982, 7.707, 9.925], [-4.627, 5.351, 10.398], [0.456, 3.758, 10.382], [-1.167, 7.765, 10.932], [1.581, 8.293, 10.985], [-5.284, 9.494, 11.034], [-7.119, 5.318, 11.063], [-2.217, 10.442, 11.132], [-3.279, 3.395, 11.163], [-2.324, 5.439, 12.512], [-1.185, 2.43, 12.519], [0.71, 6.291, 12.594], [-6.139, 7.337, 12.706], [-3.246, 8.481, 12.686], [-4.319, 11.428, 12.713], [-0.184, 9.45, 12.779], [-5.309, 4.32, 12.836], [-5.287, 9.388, 14.286], [-3.201, 3.422, 14.291], [1.764, 8.396, 14.269], [-0.26, 4.38, 14.257], [-7.284, 5.42, 14.312], [-4.218, 6.4, 14.32], [-1.258, 7.366, 14.292], [-2.279, 10.39, 14.363], [-4.279, 11.417, 15.925], [-3.257, 8.393, 15.947], [-0.23, 9.4, 15.934], [0.748, 6.382, 15.904], [-6.264, 7.401, 15.952], [-5.252, 4.392, 15.983], [-2.241, 5.393, 15.918], [-1.244, 2.396, 15.907], [-7.272, 5.407, 17.551], [-2.258, 10.412, 17.54], [-3.237, 3.395, 17.554], [1.76, 8.408, 17.533], [-5.28, 9.396, 17.554], [-4.261, 6.391, 17.583], [-1.247, 7.383, 17.562], [-0.24, 4.385, 17.566]]}, "structure_relaxed_in_r2scan": {"lattice_angstrom": [[4.013, 8.027, 0.0], [-8.027, 4.013, 0.0], [-5.182, -1.055, 33.631]], "species": ["Sc", "Sc", "Sc", "Sc", "Sc", "Sc", "Sc", "Sc", "Rh", "Rh", "Rh", "Rh", "Rh", "Rh", "Rh", "Rh", "Ge", "Ge", "Sc", "Sc", "Sc", "Sc", "Sc", "Sc", "Ge", "Ge", "Sc", "Ge", "Ge", "Ge", "Ge", "Ge", "Ge", "Ge", "Ge", "Ge", "Ge", "Ge", "Ge", "Ge", "Ge", "Ge", "Ge", "Ge", "Ge", "Ge", "Ge", "Ge", "Ge", "Ge", "Ge", "Ge", "Ge", "Ge", "Ge", "Ge", "Ge", "Ge", "Ge", "Ge", "Ge", "Ge", "Ge", "Ge", "Ge", "Ge", "Ge", "Ge", "Ge", "Ge", "Ge", "Ge", "Ge", "Ge", "Ge", "Ge", "Ge", "Ge", "Ge", "Ge", "Ge", "Ge", "Ge", "Ge", "Ge", "Ge", "Ge", "Ge", "Ge", "Ge", "Ge", "Sc", "Ge", "Sc", "Ge", "Ge", "Ge", "Ge", "Ge", "Rh", "Rh", "Rh", "Rh", "Rh", "Sc", "Sc", "Sc", "Sc", "Sc", "Sc", "Sc", "Sc", "Rh", "Rh", "Rh", "Rh", "Rh", "Rh", "Rh", "Rh", "Sc", "Sc", "Sc", "Sc", "Sc", "Sc", "Sc", "Sc", "Rh", "Rh", "Rh", "Rh", "Rh", "Rh", "Rh", "Rh"], "cartesian_positions_angstrom": [[0.913, 2.443, -14.476], [-3.097, 4.459, -14.476], [-2.102, 1.399, -14.392], [-6.128, 3.398, -14.428], [-0.075, 5.481, -14.348], [2.937, 6.434, -14.354], [-1.092, 8.436, -14.327], [-4.038, 7.505, -14.35], [-1.114, 3.49, -12.892], [-5.08, 5.524, -12.943], [-4.076, 2.38, -12.816], [1.941, 4.416, -12.803], [-0.133, 0.428, -12.764], [0.954, 7.424, -12.704], [-2.072, 6.413, -12.597], [-3.058, 9.45, -12.525], [-3.217, 4.401, -11.543], [0.861, 2.366, -11.52], [-5.97, 3.755, -11.24], [-1.971, 1.837, -10.998], [-0.916, 8.313, -11.089], [2.8, 6.569, -10.984], [0.091, 4.961, -10.922], [-4.489, 7.305, -10.889], [-2.118, 6.068, -9.824], [-2.919, 9.782, -9.759], [0.378, 2.023, -8.84], [2.061, 8.072, -8.71], [-1.955, 3.767, -8.743], [2.042, 4.457, -8.723], [-6.019, 3.851, -8.521], [-2.102, 8.001, -8.32], [0.023, 4.142, -7.138], [-3.944, 3.94, -7.186], [3.966, 7.953, -7.05], [0.109, 8.095, -7.165], [-4.191, 8.017, -7.06], [0.019, 10.042, -5.675], [-4.035, 5.961, -5.707], [-4.021, 9.993, -5.625], [0.023, 2.037, -5.689], [0.002, 6.105, -5.688], [2.007, 6.02, -4.257], [-2.007, 2.007, -4.257], [-2.007, 6.02, -4.257], [-2.007, 10.033, -4.257], [-6.02, 6.02, -4.257], [2.007, 8.027, -2.838], [-2.007, 4.013, -2.838], [-2.007, 8.027, -2.838], [-6.02, 4.013, -2.838], [-6.02, 8.027, -2.838], [-4.013, 8.027, -1.419], [0.0, 0.0, -1.419], [0.0, 4.013, -1.419], [0.0, 8.027, -1.419], [-4.013, 4.013, -1.419], [-4.013, 10.033, 0.0], [0.0, 2.007, 0.0], [0.0, 6.02, 0.0], [0.0, 10.033, 0.0], [-4.013, 6.02, 0.0], [-2.007, 6.02, 1.419], [-2.007, 10.033, 1.419], [-6.02, 6.02, 1.419], [2.007, 6.02, 1.419], [-2.007, 2.007, 1.419], [-2.007, 8.027, 2.838], [-6.02, 4.013, 2.838], [-6.02, 8.027, 2.838], [2.007, 8.027, 2.838], [-2.007, 4.013, 2.838], [0.0, 4.013, 4.257], [0.0, 8.027, 4.257], [-4.013, 4.013, 4.257], [-4.013, 8.027, 4.257], [0.0, 0.0, 4.257], [-0.071, 5.99, 5.681], [0.029, 10.055, 5.69], [-4.036, 5.99, 5.708], [-3.991, 10.044, 5.652], [-0.013, 2.02, 5.648], [2.003, 6.026, 7.0], [-6.08, 5.984, 7.079], [-2.012, 10.088, 7.098], [-1.955, 2.182, 7.145], [-2.054, 5.787, 7.217], [1.908, 8.118, 8.404], [-2.051, 7.945, 8.428], [-5.936, 8.032, 8.442], [-6.105, 4.097, 8.719], [0.137, 6.163, 9.152], [-1.853, 3.866, 9.136], [-0.124, 9.906, 9.279], [-4.276, 11.45, 9.859], [-3.985, 7.732, 9.937], [-4.601, 5.343, 10.344], [0.477, 3.733, 10.325], [-1.156, 7.796, 10.881], [1.599, 8.322, 11.005], [-5.251, 9.552, 11.085], [-7.061, 5.28, 11.029], [-2.184, 10.482, 11.108], [-3.255, 3.424, 11.156], [-2.302, 5.464, 12.508], [-1.163, 2.438, 12.504], [0.701, 6.307, 12.589], [-6.143, 7.349, 12.7], [-3.229, 8.485, 12.678], [-4.317, 11.438, 12.7], [-0.172, 9.453, 12.77], [-5.287, 4.335, 12.833], [-5.279, 9.391, 14.301], [-3.194, 3.418, 14.296], [1.771, 8.403, 14.288], [-0.255, 4.38, 14.266], [-7.28, 5.42, 14.328], [-4.214, 6.407, 14.325], [-1.248, 7.382, 14.318], [-2.271, 10.401, 14.373], [-4.273, 11.421, 15.942], [-3.254, 8.404, 15.97], [-0.225, 9.406, 15.95], [0.754, 6.382, 15.915], [-6.255, 7.4, 15.969], [-5.246, 4.394, 16.002], [-2.242, 5.397, 15.929], [-1.24, 2.397, 15.918], [-7.262, 5.411, 17.593], [-2.252, 10.42, 17.57], [-3.231, 3.395, 17.571], [1.762, 8.414, 17.561], [-5.277, 9.404, 17.581], [-4.254, 6.395, 17.603], [-1.249, 7.385, 17.582], [-0.24, 4.387, 17.592]]}}], "notes_on_the_results": {"notes": ["at electron barriers under 0.28 eV the Fermi level is inside r²SCAN's own conduction band, whose electrons may hold the barrier up", "in its cell the two crystals have mixed, so the interface isn't abrupt: the barrier there is that of the mixed layer found, and not of the contact's own crystal and face, and the interface energy includes the heat of that reaction, as far as this thin cell and short search let it go", "the search could add or remove atoms at the chemical potentials given, as if from a reservoir, and the interface energy includes what that gained; had the two crystals been their only source, with pure elements left over, the same cells would give 1.11 J/m², or less if those elements reacted in turn"]}, "run_times": ["structure search with the learned potential PET-MAD, 3 runs (136 to 159 atoms): 474 to 732 s each on 16 vCPUs (AMD EPYC, Intel Xeon).", "r²SCAN relaxation in our DFT code (136 atoms): 178 s on 16 vCPUs (AMD EPYC).", "r²SCAN single point in our DFT code (136 atoms): 304 s on 60 vCPUs (AMD EPYC)."]}